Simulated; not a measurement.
{"formula": "Rb2PbPdBr6", "space_group": "Fm-3m", "property": "band gap", "method": {"name": "HSE06, without phonons or spin–orbit coupling", "program": "dft", "known_error": "In our one test on a magnet of a 4d or 5d metal HSE06's gap was about 2 eV wider than the measured one, and in 44 magnetic insulators of 3d metals it missed by 0.7 eV on average."}, "notes": ["Whether the gap is direct is judged in the zone of the magnetic cell, which is twice as large as the crystal's primitive cell and folds its bands.", "Spin–orbit coupling, which is left out, may change this gap.", "The remaining notes are on the crystal's structure and ground state.", "r²SCAN+rVV10 can choose the wrong magnetic order, or give one to a crystal that really has none."], "caution": "The crystal's structure or ground state is in some doubt; see the notes after the results.", "structure": {"cell": {"a": 11.029}, "sites": [["Rb", "8c", 0.25, 0.25, 0.25], ["Pb", "4a", 0, 0, 0], ["Pd", "4b", 0.5, 0.5, 0.5], ["Br", "24e", 0.2627, 0, 0]], "relaxed_in": "r²SCAN+rVV10", "starting_structure": "a calculated one from the Open Quantum Materials Database"}, "values": {"band_gap_eV": 1.0, "gap_type": "indirect", "least_direct_gap_eV": 1.06, "band_gap_with_spin_orbit_eV": null}, "ground_state": {"method": "r²SCAN+rVV10", "program": "dft", "energy_above_hull_meV_per_atom": 65, "band_gap_eV": 0.38, "band_gap_with_spin_orbit_eV": 0.28, "magnetic_order": "antiferromagnetic", "kind_of_order_is_decided_in_this_method": false}, "notes_on_the_results": {"notes": ["HSE06 with spin–orbit coupling isn't set up here for magnets. The change that the coupling makes in r²SCAN+rVV10 would leave a gap of 0.90 eV, but what it does to this partly filled shell there needn't hold in HSE06.", "The remaining notes are on the crystal's structure and ground state.", "The magnetic order is undecided, since the states that were compared may fill their orbitals differently.", "In its magnetic order, a distortion strains the crystal by up to 0.4% and shifts atoms by up to 0.03 Å, which is averaged out in the structure that is given."]}, "run_times": {"this_property": ["HSE06 single point with band energies (20 atoms, 16 k-points, bands at 4 k-points, spin-polarised): 79 s on 16 vCPUs (Intel Xeon)."]}}